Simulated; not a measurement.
{"formula": "K2AgIn3Se6", "space_group": "C2/c", "property": "relaxed structure and ground state", "method": {"name": "r²SCAN", "program": "dft", "in_general": "The crystal is relaxed with density functional theory in a plane-wave PAW code, using r²SCAN, a meta-GGA functional, with spin. DFT starts from a learned potential's guess (PET-MAD or PET-OMat) where that lies near the starting structure, and from the starting structure too where the guess goes far. A few collinear magnetic orders are tried wherever a moment survives, and the relaxation keeps the starting symmetry unless such an order lowers it. All this is at 0 K, for perfectly ordered crystals, without zero-point energy, spin–orbit coupling, a Hubbard U or long-range dispersion forces."}, "structure": {"cell": {"a": 11.778, "b": 11.764, "c": 21.461, "beta": 98.11}, "sites": [["K", "8f", 0.0688, 0.1766, 0.0835], ["K", "8f", 0.1536, 0.4515, 0.4165], ["Ag", "4e", 0, 0.0632, 0.25], ["Ag", "4e", 0, 0.5664, 0.25], ["In", "8f", 0.0354, 0.1847, 0.8892], ["In", "8f", 0.2137, 0.4362, 0.6116], ["In", "8f", 0.2465, 0.1858, 0.75], ["Se", "8f", 0.0478, 0.3334, 0.5392], ["Se", "8f", 0.1012, 0.4267, 0.1751], ["Se", "8f", 0.117, 0.0542, 0.6742], ["Se", "8f", 0.1406, 0.2013, 0.3253], ["Se", "8f", 0.1572, 0.0374, 0.961], ["Se", "8f", 0.1554, 0.316, 0.8261]], "relaxed_in": "r²SCAN", "starting_structure": "a calculated one from the Materials Project", "before_relaxation": {"space_group": "C2/c", "cell": {"a": 11.748, "b": 11.724, "c": 21.384, "beta": 98.1}, "sites": [["K", "8f", 0.0699, 0.1773, 0.0831], ["K", "8f", 0.1549, 0.4498, 0.4168], ["Ag", "4e", 0, 0.0625, 0.25], ["Ag", "4e", 0, 0.5653, 0.25], ["In", "8f", 0.0351, 0.1862, 0.8886], ["In", "8f", 0.2146, 0.4369, 0.6117], ["In", "8f", 0.2471, 0.186, 0.75], ["Se", "8f", 0.0483, 0.334, 0.5393], ["Se", "8f", 0.1006, 0.4261, 0.1748], ["Se", "8f", 0.1171, 0.0544, 0.6744], ["Se", "8f", 0.1397, 0.201, 0.3254], ["Se", "8f", 0.1564, 0.0385, 0.9609], ["Se", "8f", 0.1556, 0.3175, 0.8257]]}}, "values": {"volume_Å3_per_atom": 30.67, "density_g_per_cm3": 4.53, "formation_energy_eV_per_atom": -0.932, "cohesive_energy_eV_per_atom": 3.18, "band_gap_eV": 1.58, "least_direct_gap_eV": 1.58, "magnetic_order": "none"}, "notes_on_the_results": {"notes": ["Relaxed K₂AgIn₃Se₆: space group C2/c, 48 atoms in the primitive cell, 30.67 Å³ per atom, 4.53 g/cm³", "Neighbours: K1 and K2 have 7 Se at 3.34 to 3.69 Å. Ag1 and Ag2 have 4 Se at 2.66 to 2.69 Å [AgSe₄ tetrahedron, angles 105 to 117°]. In1, In2 and In3 have 4 Se at 2.58 to 2.61 Å [InSe₄ tetrahedron, angles 101 to 120°]. Se1 and Se5 have 2 In at 2.61 Å (106° apart) and 3 K at 3.35 to 3.69 Å. Se2, Se3, Se4 and Se6 have 2 In at 2.58 to 2.60 Å, 1 Ag at 2.66 to 2.69 Å and 2 K at 3.34 to 3.55 Å.", "Formation energy: −0.932 eV per atom, from bcc K (space group Im-3m), fcc Ag (space group Fm-3m), tetragonal In (space group I4/mmm) and trigonal Se (space group P3_121).", "Magnetism: no moments survive from a start with parallel spins.", "Band gap (r²SCAN): 1.58 eV, direct, at Γ."]}, "run_times": {"this_calculation": ["The learned potential PET-MAD, first guess at the structure, which DFT may not use (48 atoms): 10 s on 4 vCPUs (AMD EPYC).", "r²SCAN single point, 2 runs (48 atoms): 24 s (36 k-points) and 67 s (9 k-points, spin-polarised) on 16 vCPUs (AMD EPYC).", "r²SCAN relaxation (48 atoms, 9 k-points, 5 steps): 18 s on 16 vCPUs (AMD EPYC).", "r²SCAN single point with band energies, 2 runs (48 atoms, 9 k-points): 14 s (bands at 5 k-points) and 40 s (bands at 40 k-points) on 16 vCPUs (AMD EPYC).", "Together these used 44 vCPU-minutes."]}}